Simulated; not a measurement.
{"step": "AlHI2* → AlHI* + I*", "face": "NiAl(110)", "about": "Part of a network of reactions for the thermal atomic layer deposition of NiAl on itself. The slab was cut from the crystal at rev-vdW-DF2's lattice (a = 2.881 Å), and is 6.2 Å thick, with its lowest 50% of atoms held and Al and Ni outermost. In rev-vdW-DF2 it had the lowest surface energy of 8 endings of 5 low-index faces that aren't polar, each in its smallest cell, at chemical potentials midway between those of the film's equilibria with its two neighbouring solids. In rev-vdW-DF2's tests of this slab with Cl, CO and an adatom, a finer k-mesh than the energies' moved an energy of adsorption by up to 0.02 eV (1.2%), a wider cell (where the site was the same) by 0.01 eV (1.1%), and more held layers by 0.04 eV (2.9%), where the percentages are of those energies' mean size.", "method": "Plane-wave PAW DFT in our DFT code. rev-vdW-DF2 made the structures and vibrations, from starts that learned potentials proposed, and r²SCAN+rVV10, optB88-vdW and RPBE are single points on those structures. optB88-vdW is close kin to rev-vdW-DF2, so their agreement shows little, and RPBE has no dispersion, so it binds large fragments too weakly. A star marks what is adsorbed. Each fragment is alone in its cell on a clean face, where a film that grows is crowded and rough. Energies are electronic, with no zero-point energy unless they say so. The slab is Al32Ni32, with its lowest 32 atoms held, in a cell of 0.94 nm² by 22.5 Å, with a dipole correction. Its k-mesh is 2×2 shifted for structures and 3×3 for energies, which are extrapolated from a Gaussian smearing of 0.2 eV. Each energy had a search for lower electronic states. rev-vdW-DF2's also tested for a magnet, and the other methods have spin only where it found one. Wavenumbers are with the slab held still, so by the reduced mass the stretch of a bond to one of its atoms is too low, by up to about half where that atom is much the lighter. Reactants and products are each at their lowest found, and apart, from runs that aren't among those timed here. Free molecules and solids were relaxed in rev-vdW-DF2 too, in cells and meshes of their own, and each method has one cutoff for them and the slab. Atoms count as bonded within 1.22 times the sum of their covalent radii plus 0.1 Å, and hollows of different stacking aren't told apart.", "search": "The learned potential PET-MAD began 18 scans and 40 guesses with the bonds half made, and refined the lowest, which it also tried at 24 other places. Another learned potential climbed from 32 copies of the lowest tops. DFT tried 3 of the lowest paths, and a lower one may exist. Moves between sites and conformers are taken to be faster than the step. One calculator jumped between all these structures, which is the likely cause of any warning on its trajectory's energy.", "known_errors": ["Against 15 barriers of small molecules on Ru, Rh, Ir and NiAl, derived from measurements (three are those of functionals that match molecular beams, one of them RPBE), the mean absolute error was 0.41 eV (46% of the mean size) in rev-vdW-DF2, 0.50 (55%) in r²SCAN+rVV10, 0.35 (39%) in optB88-vdW and 0.16 (18%) in RPBE. On average rev-vdW-DF2 put the 7 from the gas 0.56 eV (77%) too low, the 5 splittings on the surface 0.29 eV (31%) too low and the 3 recombinations 0.28 eV (22%) too high. In rev-vdW-DF2, 29 differences between them of over 0.2 eV (0.87 on average) were 58% off, and 86% had the right sign. So rev-vdW-DF2 missed our pass mark (0.2 eV and 25%, with differences under 50% off and 85% right in sign). RPBE met it. Trends between faces are barely tested. No measured case had a halogen, a precursor or a large ligand, or was on Mo or a silicide.", "In all 26 whole reactions that were checked against tabulated enthalpies (of metal halides, carbonyls and RuO₄), all four methods put the way from the gaseous precursor to the film too far uphill, by a mean 1.6 to 1.9 eV a molecule (47% to 57% of the mean size). Their spread doesn't show this error, and how it's shared among the steps is unknown.", "A random 162 steps were searched again on PET-MAD alone, about three times as hard and from another seed. In rev-vdW-DF2 its top was over 0.1 eV lower (about 14% of a typical barrier) in 24, and that much higher in 11. Only 10 of the lower ones were converged saddles that lead to the products, and those were at most 0.5 eV lower.", "As a test of the program alone, VASP made r²SCAN+rVV10 single points on the same structures for 1099 steps of smaller fragments without spin. Its barriers differed from our DFT code's by a mean 0.004 eV (0.6% of their mean size), and by at most 0.03."], "outcome": "The top is a saddle that was converged on DFT's forces, with a negative curvature along its mode. DFT relaxations from its two sides gave the structures before and after it. Those could stop at 0.05 eV/Å, so either may be a shelf and no true minimum.", "top_above_the_reactants_eV": {"rev-vdW-DF2": 0.09, "r²SCAN+rVV10": 0.05, "optB88-vdW": 0.12, "RPBE": 0.1, "range": "0.07 eV, of values near zero (0.07 eV without RPBE)"}, "top_above_the_free_molecule_eV": {"rev-vdW-DF2": -2.09, "r²SCAN+rVV10": -2.45, "optB88-vdW": -2.0, "RPBE": -1.16, "range": "1.29 eV, 67% of their mean size (0.45 eV without RPBE)", "signs": "agree"}, "reaction_energy_eV": {"rev-vdW-DF2": -0.07, "r²SCAN+rVV10": -0.19, "optB88-vdW": 0.01, "RPBE": -0.07, "range": "0.20 eV, of values near zero (0.20 eV without RPBE)", "signs": "too near zero to tell"}, "rates": {"about": "By transition-state theory, at kT/h over the highest in free energy of the top and the two sides, with no tunnelling, diffusion or count of equivalent paths. Where two fragments meet, a constant is per site, and is to be multiplied by both coverages. The adsorbate's atoms vibrate harmonically on a rigid slab, with imaginary modes and those under 50 cm⁻¹ raised to that, which understates the entropy of what is loosely bound.", "°C": [200, 300, 400], "forward": {"rev-vdW-DF2_zero_point_change_to_the_top_eV": -0.01, "rev-vdW-DF2_prefactor_over_the_top_at_300_°C_per_s": "1.6e+12", "log10_rate_constant_per_s": {"rev-vdW-DF2": [11.3, 11.5, 11.6], "r²SCAN+rVV10": [11.7, 11.8, 11.9], "optB88-vdW": [11.0, 11.3, 11.4], "RPBE": [11.2, 11.4, 11.5], "range": [0.7, 0.5, 0.5], "range_without_RPBE": [0.7, 0.5, 0.5]}}, "backward": {"rev-vdW-DF2_zero_point_change_to_the_top_eV": 0.0, "rev-vdW-DF2_prefactor_over_the_top_at_300_°C_per_s": "1.4e+12", "log10_rate_constant_per_s": {"rev-vdW-DF2": [10.5, 10.8, 11.0], "r²SCAN+rVV10": [9.5, 10.0, 10.3], "optB88-vdW": [11.0, 11.2, 11.3], "RPBE": [10.3, 10.7, 10.9], "range": [1.5, 1.2, 1.0], "range_without_RPBE": [1.5, 1.2, 1.0]}}, "from_the_gas": {"about": "Of an ideal gas that is trapped at every collision, and then either leaves or takes this step, on 15 sites a nm².", "collisions_per_site_and_s_at_10_Pa": [4800.0, 4400.0, 4000.0], "log10_chance_per_collision": {"rev-vdW-DF2": [0.0, 0.0, 0.0], "r²SCAN+rVV10": [0.0, 0.0, 0.0], "optB88-vdW": [0.0, 0.0, 0.0], "RPBE": [0.0, 0.0, 0.0], "range": [0.0, 0.0, 0.0], "range_without_RPBE": [0.0, 0.0, 0.0]}}}, "in_rev-vdW-DF2": {"apart": {"AlHI2*": "Al to 2 Al and 2 Ni; H to 1 Ni; I to 1 Al", "AlHI*": "Al to 2 Al and 2 Ni; H to 1 Ni", "I*": "I to 2 Al and 2 Ni"}, "along_the_path": {"before": {"eV_against_the_top_on_the_structures_mesh": -0.12, "parting_Al1–I4_Å": 2.59, "bonded": "Al to 2 Al and 2 Ni; H to 1 Ni; I to 1 Al"}, "top": {"eV_against_the_top_on_the_structures_mesh": 0.0, "parting_Al1–I4_Å": 2.94, "bonded": "Al to 2 Al and 2 Ni; H to 1 Ni; I to 1 Al and 1 Ni"}, "after": {"eV_against_the_top_on_the_structures_mesh": -0.17, "parting_Al1–I4_Å": 3.9, "bonded": "Al to 2 Al and 2 Ni; H to 1 Ni; I to 2 Al and 2 Ni"}}, "at_the_top": {"bonds_to_the_slab_Å": {"Al1–Ni(s)": [2.39, 2.42], "Al1–Al(s)": [2.75, 2.95], "H2–Ni(s)": [1.56], "I4–Al(s)": [2.83], "I4–Ni(s)": [3.01]}, "own_bonds_Å": {"Al1–H2": 1.85, "Al1–I3": 2.5, "Al1–I4": 2.94}, "bader_charge_e": 0.05, "bader_charges_e": {"Al1": 1.75, "H2": -0.46, "I3": -0.69, "I4": -0.55}, "work_function_eV": {"clean": 4.89, "with_it": 5.04}, "d_band_centre_of_the_bonded_atoms_when_clean_eV": -1.53, "largest_move_of_a_slab_atom_Å": 0.16, "wavenumbers_cm-1": "19i 21 25 40 84 97 176 180 363 408 880 1584", "structure_Å": "Al1 0.00 0.00 1.84; H2 -0.94 -1.56 1.50; I3 1.09 -0.36 4.06; I4 -2.59 1.21 2.51; Al(s) -1.57 1.11 -0.12; Al(s) 1.84 -1.34 -0.03; Ni(s) 0.91 1.00 -0.12; Ni(s) -0.71 -1.35 -0.04; Ni(s) -4.06 0.99 -0.11"}}, "notes": ["No barrier was sought between the gas and its adsorbed state."], "run_times": ["a search for a fragment's poses with the learned potential PET-MAD (68 atoms): 317 s on 16 vCPUs (AMD EPYC).", "a search for a step's saddles with the learned potential PET-MAD (68 atoms): 725 s on 16 vCPUs (AMD EPYC).", "rev-vdW-DF2 search for a saddle and its ends in our DFT code, with the learned potential PET-MAD choosing the steps, 2 runs (68 atoms): 254 to 539 s each on 16 vCPUs (AMD EPYC).", "rev-vdW-DF2 relaxation of a slab in our DFT code (64 atoms): 23 s on 16 vCPUs (AMD EPYC).", "rev-vdW-DF2 single point on a slab in our DFT code, with a search for lower electronic states, 3 runs (64 to 68 atoms): 11 to 262 s each on 16 vCPUs (AMD EPYC).", "r²SCAN+rVV10 single point on a slab in our DFT code, with a search for lower electronic states, 2 runs (64 to 68 atoms): 71 to 110 s each on 16 vCPUs (AMD EPYC).", "optB88-vdW single point on a slab in our DFT code, with a search for lower electronic states, 2 runs (64 to 68 atoms): 18 to 72 s each on 16 vCPUs (AMD EPYC).", "RPBE single point on a slab in our DFT code, with a search for lower electronic states, 2 runs (64 to 68 atoms): 17 to 34 s each on 16 vCPUs (AMD EPYC).", "searches for saddles and their ends with a learned potential, and not DFT (68 atoms): 16 s on one shared H100.", "rev-vdW-DF2 force constants of an adsorbate by finite differences in our DFT code (68 atoms): 263 s on 16 vCPUs (AMD EPYC)."]}